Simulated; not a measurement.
{"formula": "InZr4N2S", "space_group": "P-6m2", "property": "relaxed structure and formation energy", "method": {"name": "r²SCAN", "program": "dft", "known_error": "On compounds other than oxides and halides in our tests, it missed measured formation enthalpies by 0.06 eV per atom and volumes by 1.6% on average. Its competing phases and elements may have used any of our builds. Put on one zero, their energies agreed within 0.13 meV per atom in nine of ten, but about one magnetic run in fifty ended in another state."}, "notes": ["A learned potential took the relaxation's first steps, and DFT finished it. No distortion of lower symmetry was looked for, except any that an order of spins or orbitals brings, so the crystal may be unstable against one.", "The hull is built from a list of measured and predicted phases of these elements, in the same method. Most of those were relaxed by a learned potential and then loosely by DFT, which in a few left the potential's cell as it was.", "In our tests the cohesive energies of 22 transition metals missed by 0.4 eV per atom on average, and a compound carries its elements' errors in proportion.", "The states at the Fermi level are averaged over about 0.1 eV.", "A label such as Zr1 counts that element's sites, in the structure's order.", "Our list of phases has no other structure of this formula, so none was compared."], "structure": {"cell": {"a": 3.347, "c": 13.401}, "sites": [["In", "1a", 0, 0, 0], ["Zr", "2g", 0, 0, 0.3651], ["Zr", "2h", "1/3", "2/3", 0.1844], ["N", "2i", "2/3", "1/3", 0.2714], ["S", "1d", "1/3", "2/3", 0.5]], "relaxed_in": "r²SCAN", "before_relaxation": {"source": "a calculated one from the Open Quantum Materials Database", "space_group": "P-6m2", "cell": {"a": 3.349, "c": 13.43}, "sites": [["In", "1a", 0, 0, 0], ["Zr", "2g", 0, 0, 0.365], ["Zr", "2h", "1/3", "2/3", 0.183], ["N", "2i", "2/3", "1/3", 0.2701], ["S", "1d", "1/3", "2/3", 0.5]]}}, "values": {"formation_energy_eV_per_atom": -1.522, "energy_above_hull_meV_per_atom": 44, "cohesive_energy_eV_per_atom": 6.23, "band_gap_eV": 0.0, "states_at_fermi_level_per_eV_per_atom": 0.38, "unenhanced_sommerfeld_coefficient_mJ_per_K2_per_mol_of_atoms": 0.9, "density_g_per_cm3": 6.89, "volume_Å3_per_atom": 16.25, "magnetic_order": "none", "dimensions_of_bonding": 3, "is_polar": false, "nearest_neighbours_Å": {"Zr–N": 2.26, "Zr–S": 2.65, "In–Zr": 3.14}, "neighbours": {"In": "6 Zr at 3.14 Å and 6 In at 3.35 Å [anticuboctahedron]", "Zr1": "3 N at 2.30 Å, 3 S at 2.65 Å and 10 Zr (3 at 3.10, 6 at 3.35 and 1 at 3.62 Å) [ZrN₃S₃ octahedron, angles 78 to 94°]", "Zr2": "3 N at 2.26 Å, 9 Zr (3 at 3.10 and 6 at 3.35 Å) and 3 In at 3.14 Å", "N": "6 Zr (3 at 2.26 and 3 at 2.30 Å)", "S": "6 Zr at 2.65 Å"}, "lowest_mixture_of_other_formulas": [{"formula": "InZr4N3", "space_group": "P6_3/mmc", "share_of_atoms": 0.5, "formation_energy_eV_per_atom": -1.591, "structure_is_from": "OQMD"}, {"formula": "ZrS", "space_group": "P-6m2", "share_of_atoms": 0.25, "formation_energy_eV_per_atom": -1.859, "structure_is_by_analogy": true}, {"formula": "Zr2InN", "space_group": "P6_3/mmc", "share_of_atoms": 0.25, "formation_energy_eV_per_atom": -1.223, "structure_is_from": "the Materials Project"}], "energy_above_that_mixture_meV_per_atom": 44}, "notes_on_the_results": {"notes": ["Through its 3 N and 3 S, Zr1 shares a face with 1 Zr, edges with 9 Zr, and corners with 9 Zr (Zr–N/S–Zr 137 to 178°). Through its 3 N, Zr2 shares edges with 3 Zr, and corners with 9 Zr (Zr–N–Zr 96 to 178°). That count leaves out In.", "The formation energy is relative to tetragonal In, ω-Zr (lower in r²SCAN than its usual form), N₂ molecules and orthorhombic S₈.", "No lower state came from starting with parallel spins."]}, "run_times": {"relaxation_and_ground_state": ["The learned potential PET-MAD, first guess at the structure, which DFT may not use (8 atoms): 17 s on 4 vCPUs (AMD EPYC).", "r²SCAN single point, 5 runs (8 atoms): from 8 s to 15 s (both of those: 363 k-points, spin-polarised, light settings) on 4 vCPUs (AMD EPYC), summing to 52 s.", "r²SCAN relaxation (8 atoms, 363 k-points, 6 steps): 13 s on 4 vCPUs (AMD EPYC).", "r²SCAN single point with band energies (8 atoms, 432 k-points, bands at 150 k-points): 22 s on 4 vCPUs (AMD EPYC).", "Together these used 6.9 vCPU-minutes."]}}